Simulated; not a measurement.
{"formula": "Ba3Sn4Ge2", "space_group": "C2/m", "property": "relaxed structure and formation energy", "method": {"name": "r²SCAN", "program": "dft", "known_error": "On alloys and other crystals with few anions or none in our tests, it missed measured formation enthalpies by 0.05 eV per atom and volumes by 1.5% on average. Its competing phases and elements may have used any of our builds. Put on one zero, their energies agreed within 0.13 meV per atom in nine of ten, but about one magnetic run in fifty ended in another state."}, "notes": ["A learned potential took the relaxation's first steps, and DFT finished it. No distortion of lower symmetry was looked for, except any that an order of spins or orbitals brings, so the crystal may be unstable against one.", "The values with spin–orbit coupling rest on a further run, with no atom moved. All the others leave it out.", "The hull is built from a list of measured and predicted phases of these elements, in the same method. Most of those were relaxed by a learned potential and then loosely by DFT, which in a few left the potential's cell as it was.", "A label such as Ba1 counts that element's sites, in the structure's order.", "The formation energy is relative to bcc Ba, grey Sn and diamond Ge.", "Our list of phases has no other structure of this formula, so none was compared."], "caution": "Some of these results are doubtful; see the notes after them.", "values": {"formation_energy_eV_per_atom": -0.66, "energy_above_hull_meV_per_atom": 15, "cohesive_energy_eV_per_atom": 3.65, "band_gap_eV": 0.0, "states_at_fermi_level_per_eV_per_atom": 0.03, "unenhanced_sommerfeld_coefficient_mJ_per_K2_per_mol_of_atoms": 0.07, "density_g_per_cm3": 5.72, "volume_Å3_per_atom": 33.27, "magnetic_order": "none", "formation_energy_with_spin_orbit_eV_per_atom": -0.661, "band_gap_with_spin_orbit_eV": 0.0, "states_at_fermi_level_with_spin_orbit_per_eV_per_atom": 0.03, "dimensions_of_bonding": 3, "is_polar": false, "nearest_neighbours_Å": {"Sn–Ge": 2.76, "Ba–Ge": 3.29}, "neighbours": {"Ba1": "4 Ge at 3.36 Å and 2 Sn at 3.53 Å [2 more Sn at 4.06 Å]", "Ba2": "1 Ge at 3.29 Å and 5 Sn (2 at 3.49, 2 at 3.52 and 1 at 3.55 Å) [2 more Sn at 4.08 Å]", "Sn1": "2 Ge at 2.81 Å, 1 Sn at 3.00 Å and 3 Ba (2 at 3.49 and 1 at 3.55 Å) [3 more Ba at 4.06 to 4.08 Å]", "Sn2": "1 Ge at 2.76 Å, 2 Sn at 2.93 Å and 3 Ba (2 at 3.52 and 1 at 3.53 Å) [2 more Ba at 4.21 Å]", "Ge": "3 Sn (1 at 2.76 and 2 at 2.81 Å) and 3 Ba (1 at 3.29 and 2 at 3.36 Å)"}, "lowest_mixture_of_other_formulas": [{"formula": "BaSn2", "space_group": "P-3m1", "share_of_atoms": 0.667, "formation_energy_eV_per_atom": -0.696, "structure_is_from": "the Materials Project"}, {"formula": "BaGe2", "space_group": "Pnma", "share_of_atoms": 0.333, "formation_energy_eV_per_atom": -0.631, "structure_is_from": "the Materials Project"}], "energy_above_that_mixture_meV_per_atom": 15}, "structure": {"cell": {"a": 13.66, "b": 4.564, "c": 9.606, "beta": 89.79}, "sites": [["Ba", "2a", 0, 0, 0], ["Ba", "4i", 0.3433, 0, 0.3402], ["Sn", "4i", 0.0868, 0, 0.4041], ["Sn", "4i", 0.2501, 0, 0.9045], ["Ge", "4i", 0.4277, 0, 0.7656]], "relaxed_in": "r²SCAN", "before_relaxation": {"source": "a calculated one from the Alexandria database", "space_group": "C2/m", "cell": {"a": 13.344, "b": 4.667, "c": 10.221, "beta": 103.32}, "sites": [["Ba", "2a", 0, 0, 0], ["Ba", "4i", 0.3299, 0, 0.3391], ["Sn", "4i", 0.0529, 0, 0.3828], ["Sn", "4i", 0.2795, 0, 0.9328], ["Ge", "4i", 0.3884, 0, 0.7256]]}}, "notes_on_the_results": {"notes": ["The states at the Fermi level are averaged over about 0.1 eV. Its bands overlap so little that this average may be what gives it most of them, so they and the Sommerfeld coefficient are only rough.", "The crystal's relaxation moved far from the starting structure.", "No moments survive from a start with parallel spins.", "It has no gap, as the valence and conduction bands overlap, by at least 0.16 eV.", "With spin–orbit coupling it has no gap, as the valence and conduction bands overlap by at least 0.11 eV. Without it there is none, as they overlap by at least 0.16 eV. The two overlaps come from different k-points, so a change in them needn't all be the coupling's.", "Its bands, in r²SCAN, touch or overlap only slightly, and that functional can close a real gap."]}, "run_times": {"relaxation_and_ground_state": ["The learned potential PET-MAD, first guess at the structure, which DFT may not use (9 atoms): 24 s on 4 vCPUs (Intel Xeon).", "r²SCAN single point, 4 runs (9 atoms): from 8 s (48 k-points, light settings) to 17 s (128 k-points) on 4 vCPUs, summing to 51 s.", "r²SCAN relaxation, 3 runs (9 atoms): from 7 s (60 k-points, 5 steps) to 58 s (162 k-points, 13 steps) on 16 vCPUs, summing to 79 s.", "r²SCAN single point with band energies (9 atoms, 96 k-points, bands at 113 k-points): 11 s on 16 vCPUs (AMD EPYC).", "r²SCAN single point with band energies, 2 runs (9 atoms, 96 k-points): 16 s (bands at 20 k-points) and 18 s (bands at 15 k-points) on 4 vCPUs (Intel Xeon).", "r²SCAN single point with density of states (9 atoms, 60 k-points, 480-point k-mesh for the density of states): 12 s on 16 vCPUs (AMD EPYC).", "r²SCAN+SOC single point with density of states (9 atoms, 60 k-points, 480-point k-mesh for the density of states): 34 s on 16 vCPUs (AMD EPYC).", "r²SCAN+SOC single point with band energies (9 atoms, 60 k-points, bands at 12 k-points): 13 s on 16 vCPUs (AMD EPYC).", "Together these used 47 vCPU-minutes."]}}